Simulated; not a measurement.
{"formula": "Ba4GaSn", "space_group": "P-1", "property": "magnetic moments under pressure", "method": {"name": "r²SCAN, from cells of slightly less and more volume with the shape and atoms relaxed, at 0 K", "program": "dft", "known_error": "In our tests of r²SCAN on three strongly magnetic metals, the net moment's fall with pressure was within 12% of the measured one in two of them, but three times too small in YFe₂, and in 29 crystals whose d ln m/d ln V was 1 or more, another meta-GGA found no magnetic order in half, and typically differed by a factor of two in the rest."}, "notes": ["The values leave out spin–orbit coupling."], "caution": "The crystal's structure or ground state is in some doubt; see the notes after the results.", "values": {"log_moment_slope_with_log_volume": 0.03, "hydrostatic_bulk_modulus_GPa": 16.0}, "structure": {"cell": {"a": 7.418, "b": 9.974, "c": 31.131, "alpha": 87.49, "beta": 88.73, "gamma": 70.74}, "sites": [["Ba", "2i", 0.1029, 0.0964, 0.3627], ["Ba", "2i", 0.1059, 0.095, 0.862], ["Ba", "2i", 0.1474, 0.4603, 0.6807], ["Ba", "2i", 0.1478, 0.456, 0.1797], ["Ba", "2i", 0.1652, 0.4441, 0.5534], ["Ba", "2i", 0.1717, 0.4453, 0.0517], ["Ba", "2i", 0.2323, 0.8081, 0.9768], ["Ba", "2i", 0.2355, 0.8054, 0.4777], ["Ba", "2i", 0.2647, 0.6916, 0.2719], ["Ba", "2i", 0.2667, 0.6943, 0.7732], ["Ba", "2i", 0.3309, 0.0536, 0.1976], ["Ba", "2i", 0.3318, 0.0571, 0.6971], ["Ba", "2i", 0.3517, 0.0421, 0.0696], ["Ba", "2i", 0.3528, 0.0415, 0.5696], ["Ba", "2i", 0.3937, 0.4054, 0.8878], ["Ba", "2i", 0.3974, 0.4023, 0.3871], ["Ga", "2i", 0.0735, 0.7525, 0.8754], ["Ga", "2i", 0.0762, 0.7513, 0.3748], ["Ga", "2i", 0.4236, 0.7474, 0.375], ["Ga", "2i", 0.4261, 0.7479, 0.8747], ["Sn", "2i", 0.201, 0.206, 0.9675], ["Sn", "2i", 0.2025, 0.2067, 0.4679], ["Sn", "2i", 0.297, 0.2944, 0.782], ["Sn", "2i", 0.298, 0.2921, 0.2824]], "relaxed_in": "r²SCAN", "starting_structure": "a calculated one from the Alexandria database"}, "ground_state": {"method": "r²SCAN", "program": "dft", "energy_above_hull_meV_per_atom": 54, "magnetic_order": "ferromagnetic"}, "notes_on_the_results": {"notes": ["With 2% less and more volume (steps of 0.02 in ln V), and the shape and atoms relaxed, in the same magnetic order, the pressure changes by +0.33 and −0.31 GPa, which is a bulk modulus of 16.0 GPa. Each 1% of volume changes a by 0.47%, b by 0.34% and c by 0.24%, and the angles too.", "The integral of the spin density's size, which is 0.28 μB per atom, changes by −0.13% when squeezed and by −0.01% when stretched, so d ln m/d ln V is 0.03. The net moment changes by +0.003 and −0.005 μB per formula unit.", "The remaining notes are on the crystal's structure and ground state.", "The crystal's relaxation began in space group C2/c with 12 atoms in the primitive cell, and didn't keep that symmetry.", "DFT often gives a metal weak moments that the real one lacks, so this one's may not be real."]}, "run_times": {"this_property": ["r²SCAN relaxation in a fixed cell, 7 runs (48 atoms, 48 k-points, spin-polarised): from 7.1 min to 20 min (both of those: 4 steps) on 32 vCPUs, summing to 98 min.", "r²SCAN relaxation in a fixed cell, 2 runs (48 atoms, 48 k-points, spin-polarised): 23 min (4 steps) and 26 min (3 steps) on 16 vCPUs (Intel Xeon).", "Together these used 65 vCPU-hours."]}}